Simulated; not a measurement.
{"formula": "Sr2PtZrO6", "space_group": "Fm-3m", "property": "band gap under pressure", "method": {"name": "r²SCAN, from cells of slightly less and more volume with the shape and atoms relaxed, at 0 K", "program": "dft", "known_error": "In our tests of r²SCAN on nine mostly stiff crystals without moments, the gap's dE/d ln V was on average 1.0 eV from the measured one and its dE/dP 7 meV per GPa, though a soft crystal's error per GPa can be many times that."}, "notes": ["The slopes leave out spin–orbit coupling, which can change them.", "The remaining notes are on the crystal's structure and ground state.", "In our tests on compounds of Rh, Ir, Pd, Pt or Au with oxygen or a halogen, the gap in r²SCAN was typically 30 to 50% narrower than HSE06's, which may itself be too wide.", "With spin–orbit coupling a gap in r²SCAN is usually too narrow, so it needn't be nearer the real one than the gap without."], "structure": {"cell": {"a": 8.078}, "sites": [["Sr", "8c", 0.25, 0.25, 0.25], ["Pt", "4a", 0, 0, 0], ["Zr", "4b", 0.5, 0.5, 0.5], ["O", "24e", 0.246, 0, 0]], "relaxed_in": "r²SCAN", "starting_structure": "a calculated one from the Alexandria database"}, "values": {"gap_slope_with_pressure_meV_per_GPa": 26.8, "gap_slope_with_log_volume_eV": -4.84, "least_direct_gap_slope_with_log_volume_eV": -4.85, "hydrostatic_bulk_modulus_GPa": 181}, "ground_state": {"method": "r²SCAN", "program": "dft", "energy_above_hull_meV_per_atom": 0, "band_gap_eV": 2.25, "band_gap_with_spin_orbit_eV": 2.12, "magnetic_order": "none"}, "notes_on_the_results": {"notes": ["With 2% less and more volume (steps of 0.02 in ln V), and the shape and atoms relaxed, the pressure changes by +3.78 and −3.45 GPa, which is a bulk modulus of 181 GPa.", "The r²SCAN gap changes by +98 meV when squeezed and by −96 meV when stretched, so dE/d ln V is −4.84 eV and dE/dP is 26.8 meV per GPa.", "The gap stays direct, so the least direct gap has nearly the same slope."]}, "run_times": {"this_property": ["r²SCAN relaxation in a fixed cell, 3 runs (10 atoms, 7×7×7 k-mesh): from 11 s (2 steps) to 13 s (3 steps) on 4 vCPUs (AMD EPYC), summing to 36 s.", "r²SCAN single point with band energies, 3 runs (10 atoms, 4×4×4 k-mesh, bands at 23 k-points): 6 s each on 4 vCPUs (AMD EPYC), summing to 18 s.", "Together these used 3.6 vCPU-minutes."]}}